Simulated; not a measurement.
{"formula": "CdSiP2", "space_group": "I-42d", "property": "a first look at the phonon spectrum and its stability", "method": {"name": "harmonic phonons in a learned potential, starting from the crystal as relaxed in r²SCAN", "program": "the learned potential PET-OMAD", "settings": {"potential": "PET-OMAD"}, "run_in": "PET-OMAD", "by_quantity": ["standard entropy: PET-OMAD, harmonic, on a structure that the potential relaxed and DFT didn't, at 298 K", "heat capacity: PET-OMAD, harmonic, at constant volume, on a structure that the potential relaxed and DFT didn't, at 298 K", "highest phonon at Γ without LO–TO splitting: PET-OMAD, harmonic, on a structure that the potential relaxed and DFT didn't"], "in_general": "The potential, and not DFT, relaxes the crystal. Force constants come from moving each atom in a supercell. A potential has no electric fields or spins, so the LO–TO splitting is missing. In PET-MAD, 14 of 217 non-magnetic crystals known at room temperature have imaginary modes, and nine in ten of the stable ones' entropies lie within 8% of measured ones (CRC Handbook; Robie and Hemingway, 1995). The potential gives the forces, and no DFT is run. Our own scripts relax the crystal, and find the force constants and frequencies at the calculated wavevectors. phonopy interpolates, and the scripts sum over its modes."}, "notes": ["Dispersion: every mode's frequency in cm⁻¹ along three lines from Γ, in the reciprocal axes of the conventional cell, up to the wave that doubles the primitive cell. A point with * is interpolated."], "structure": {"cell": {"a": 5.696, "c": 10.476}, "sites": [["Cd", "4a", 0, 0, 0], ["Si", "4b", 0, 0, 0.5], ["P", "8d", 0.2963, 0.25, 0.125]], "relaxed_in": "r²SCAN", "starting_structure": "a calculated one from the Open Quantum Materials Database"}, "values": {"has_no_imaginary_phonon_by_a_learned_potential": true, "lowest_optical_phonon_at_Γ_(negative_if_imaginary)_by_a_learned_potential_in_cm⁻¹": 63, "highest_phonon_at_Γ_without_the_LO_shift_by_a_learned_potential_in_cm⁻¹": 472, "lowest_phonon_among_the_waves_that_double_the_cell_(negative_if_imaginary)_by_a_learned_potential_in_cm⁻¹": 53, "most_imaginary_phonon_(negative_or_0_if_there_is_none)_by_a_learned_potential_in_cm⁻¹": 0, "top_of_the_phonon_spectrum_by_a_learned_potential_in_cm⁻¹": 485, "mean_phonon_frequency_by_a_learned_potential_in_cm⁻¹": 258, "ratio_of_the_lowest_phonon_gap's_upper_edge_to_its_lower_(1_if_there_is_no_gap)_by_a_learned_potential": 1.07, "zero-point_energy_by_a_learned_potential_in_meV_per_atom": 48.0, "vibrational_entropy_at_298_K_by_a_learned_potential_in_J/(K·mol_of_atoms)": 27.2, "harmonic_heat_capacity_at_298_K_by_a_learned_potential_in_J/(K·mol_of_atoms)": 21.4}, "notes_on_the_results": {"notes": ["Harmonic phonons in the learned potential PET-OMAD, which learned PBEsol, from moving each atom in a supercell at least 15 Å across. The potential itself relaxed the crystal, to 20.92 Å³ per atom, and every value here is for that structure, which DFT didn't relax. The potential has no electric fields, so a polar insulator's LO–TO splitting is missing, and the top of its spectrum may be too low.", "Stability: no mode is imaginary at the wavevectors that were calculated, and the interpolation finds none between them, though it can miss a weak instability to a uniform strain.", "At Γ the optical modes are at 63 (×2), 81, 108, 150 (×2), 240 (×2), 279 (×2), 289, 293, 299, 319, 372, 437, 439 (×2), 470 (×2) and 472 cm⁻¹. The whole spectrum's top is 485 cm⁻¹.", "On the zone's boundary, where a wave doubles the cell, the lowest mode at each point is 53 cm⁻¹ at q = (1/2, 1/2, 0), 54 cm⁻¹ at q = (0, 0, 1) and 58 cm⁻¹ at q = (1/2, 0, 1/2). The softest has 83% of its kinetic energy on Cd and 15% on P. Cd moves furthest. Here q is in the reciprocal axes of the conventional cell.", "Branches, with each element's share of their kinetic energy: 6 from 0 to 100 cm⁻¹ (81% Cd, 15% P); 10 from 108 to 302 cm⁻¹ (66% P, 23% Si, 11% Cd); 2 from 319 to 372 cm⁻¹ (95% P); 6 from 431 to 485 cm⁻¹ (56% Si, 44% P). The widest gap between them spans 59 cm⁻¹. The lowest gap runs from 100 to 108 cm⁻¹, and the frequency of its upper edge is 1.07 times that of its lower edge.", "The mean frequency is 258 cm⁻¹. By element it is 99 for Cd, 340 for Si and 296 for P. At 298 K the root-mean-square displacement along one axis, averaged over all directions, is 0.115 Å for Cd, 0.087 Å for Si and 0.093 Å for P.", "The zero-point energy is 48.0 meV per atom, and the vibrational free energy, with it, is 6 meV per atom at 298 K, −107 at 600 K and −314 at 1000 K. At 298 K the entropy is 27.2 and the heat capacity at constant volume 21.4 J/(K·mol of atoms), which is 86% of 3R. These leave out anharmonicity, thermal expansion and any part of the electrons or spins.", "Along (ζ, 0, 0), ζ = 0: 0 (×3), 63 (×2), 81, 108, 150 (×2), 240 (×2), 279 (×2), 289, 293, 299, 319, 372, 437, 439 (×2), 470 (×2), 472; ζ = 1/4*: 40, 48, 65, 70, 75, 85, 117, 151, 153, 227, 239, 268, 271, 292, 298, 299, 323, 365, 433, 444, 447, 470, 474, 479; ζ = 1/2: 55, 61, 65, 77, 89, 99, 134, 154, 176, 215, 239, 253, 257, 285, 296, 300, 332, 357, 433, 447, 456, 468, 476, 485; ζ = 3/4*: 55, 62, 66, 71, 79, 80, 142, 147, 202, 209, 241, 242, 264, 275, 293, 296, 344, 353, 449, 456, 462, 467, 472, 478; ζ = 1: 54 (×2), 66 (×2), 69 (×2), 140 (×2), 203 (×2), 245 (×2), 275 (×2), 290 (×2), 352 (×2), 464 (×2), 464 (×2), 470 (×2).", "Along (ζ, ζ, 0), ζ = 0: as above; ζ = 1/8*: 27, 32, 57, 65, 68, 83, 112, 149, 152, 232, 239, 273, 275, 293, 294, 301, 321, 368, 434, 441, 445, 470, 472, 476; ζ = 1/4: 49, 56, 60, 65, 86, 92, 126, 155, 156, 221, 241, 264, 271, 289, 298, 302, 328, 364, 433, 443, 452, 471, 471, 485; ζ = 3/8*: 55, 56, 65, 67, 73, 83, 136, 153, 178, 214, 249, 258, 272, 282, 296, 297, 341, 362, 437, 447, 455, 471, 473, 479; ζ = 1/2: 53 (×2), 61 (×2), 74 (×2), 145 (×2), 201 (×2), 255 (×2), 279 (×2), 292 (×2), 355 (×2), 447 (×2), 460 (×2), 474 (×2).", "Along (0, 0, ζ), ζ = 0: as above; ζ = 1/4*: 27 (×2), 39, 62 (×2), 79, 111, 148 (×2), 240 (×2), 278 (×2), 292, 292, 293, 323, 369, 442, 442 (×2), 469 (×2), 477; ζ = 1/2: 47 (×2), 61, 62 (×2), 75, 128, 145 (×2), 242 (×2), 272, 277 (×2), 291, 295, 333, 364, 450 (×2), 450, 469 (×2), 483; ζ = 3/4*: 54 (×2), 66 (×2), 66, 69, 142 (×2), 162, 242, 244 (×2), 275 (×2), 288, 294, 343, 359, 458 (×2), 459, 467 (×2), 481; ζ = 1: 54 (×2), 66 (×2), 69 (×2), 140 (×2), 203 (×2), 245 (×2), 275 (×2), 290 (×2), 352 (×2), 464 (×2), 464 (×2), 470 (×2)."]}, "run_times": {"this_calculation": ["The learned potential PET-OMAD, relaxation, and finite-displacement phonons in a supercell (256 atoms, 48 displacements): 28 s on 4 vCPUs (AMD EPYC).", "phonopy, phonon spectrum and thermal properties from given force constants (8 atoms): 2 s on 4 vCPUs (Intel Xeon).", "phonopy, phonon dispersion from given force constants (8 atoms): 1 s on 4 vCPUs (Intel Xeon).", "Together these used 2.1 vCPU-minutes."]}}